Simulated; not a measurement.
{"property": "core-level binding energies and their shifts (XPS)", "surface": "amorphous Al₂O₃ with 7.2 OH per nm²", "species": "PCl3 (phosphorus trichloride), after a reaction on the surface. It is split into Cl2P (bonded to the surface's O) and HCl (with H from the slab, with no bond to the surface). Within the adsorbate 1 P–Cl bond opened. Within the slab 2 O–H bonds opened and 1 O–H bond formed.", "structure_from": "r²SCAN+rVV10 in our DFT code relaxed it, after a search with a learned potential. That search was for the whole adsorbate and met this product on the way, so other products may lie lower, and the barrier to it wasn't calculated. In that functional it lies at -1.57 eV from the clean slab and the free adsorbate.", "series": ["Core levels of the products of the adsorption of the compounds MCl3 on amorphous Al₂O₃ with 7.2 OH per nm², changing the central atom M", "Core levels of the products of the adsorption of PCl3 on hydroxylated amorphous oxides, changing the oxide"], "slab": "The slab was cut from a glass that the learned potential PET-MAD-S 1.6 quenched from the melt, and that r²SCAN+rVV10 relaxed to zero stress. Its lower part is held, and carries three split water molecules. That potential placed the water, and annealed the slab, and r²SCAN+rVV10 then chose among several forms. Here its cell has 36 Al, 61 O, 14 H, P and 3 Cl in all, on 1.11 nm², which makes 0.90 of the added species per nm². This is one patch of 1.1 nm² of one glass, whose sites differ from each other and from other patches'. The clean face is metastable, as a rearranged form of a slab of 111 atoms lies about 1.0 eV lower in r²SCAN+rVV10.", "definition": "A binding energy is the energy that takes one electron out of that atom's core shell, with the other electrons relaxed and the nuclei held, as in the main line of an X-ray photoelectron spectrum (XPS). It counts from the clean face's vacuum level, with the substrate's own lines held where they are on the clean face, as spectra are aligned in practice. A measured spectrum counts from the sample's Fermi level, and so lies several eV lower, so it's the distances between the lines here, the substrate's included, that compare with one. A shift is this line less the other, so that a positive one is a higher binding energy. Its initial-state part is the change in the depth of the shell's Kohn–Sham level without a hole, and its final-state part is the rest, which is negative where the hole is better screened. Satellites, multiplets and vibrations are left out.", "method": "Plane-wave PAW DFT in VASP 6.6.1, in r²SCAN, HSE06 and PBEsol, all on that one structure, with a cutoff of 450 eV, real-space projectors, Gaussian smearing of 0.05 eV, the Γ point, and the Coulomb kernel cut off across the vacuum. The PAW files are Al_GW, O, H, P_GW and Cl_GW. Each energy is the difference of two self-consistent total energies, with and without the hole (ΔSCF). The hole is spherical and has no spin, and the rest of the core is frozen. The runs have no spin. The electron leaves the slab. Our own classical correction turns the thin slab, with a hole in every cell, into a thick solid with one hole. It treats the hole as a charge in a layered dielectric (after Komsa and Pasquarello, Phys. Rev. Lett. 110, 095505, 2013), whose permittivity is the slab's own answer to a field in r²SCAN. With a hole the bands' fillings are held, with few or no empty bands, so VASP's warnings of too few bands and of their order are expected. The energy is minimised until a step gains under 3 meV, or for at most 16 steps (twice, if those still gain over 30), in PBEsol from the ground state's orbitals, and then in each other functional from the last one's. That aims at the state which grows out of the ground state, though where the hole pulls an empty level down, electrons can drift into it. Charges are Bader's, from critic2, and count the hole's own. They're only a rough guide to a shift, since a hole makes its atom's basin swell, and the border between two atoms of one element moves easily. So a species' gain of Bader electrons overstates what the hole draws from the slab, most of all where its atom is bonded to the surface. A bond here is a distance within about 0.4 Å of the sum of two covalent radii.", "scale": "The calculation gives only differences, so each functional is made to match one measured line of each element, which no shift depends on: P 2p3/2 at 137.04 eV in PH3 gas (our estimate from the 136.87 eV of Perry et al., 1974, on a later calibration); Cl 2p3/2 at 207.39 eV in HCl gas (as given by Beach, 1985); O 1s at 539.9 eV in H2O gas (as given by Ozaki et al., 2016); Al 2p3/2 at 72.7 eV from the Fermi level in aluminium (as given by Preobrajenski et al., 2021), with HSE06 made to match r²SCAN on AlCl3 gas instead. ", "known_errors": "Our lab check was on OH, water and small molecules on oxides, half of them on TiO₂. r²SCAN missed 14 measured shifts between two lines of one element in one sample by 0.30 eV on average, or 11% of their mean size (HSE06 by 0.31 eV and PBEsol by 0.29 eV), and by 1.1 at most, and had the right sign in 14 of the 14 of 0.2 eV or more. It missed 4 distances between lines of unlike elements by 0.34 eV on average, or 0.16% (HSE06 by 0.26 eV and PBEsol by 0.53 eV), and by 0.5 at most. That met our own marks. It had no case like this one, with such a species on this sort of substrate, so these values' errors may be larger. The scale of Al is set in a metallic crystal, and carries over to other materials less well. On such scales r²SCAN's binding energies of gases were off from measurements by -0.1 to +0.1 eV for Sn, -1.2 to -0.3 eV for Ti, -1.1 to -0.3 eV for Cr, +0.3 to +0.4 eV for Fe and +0.2 to +0.9 eV for Co (at most 0.3%), and no other element was tested. A distance between such a line and another element's has that error too, and shifts between like compounds should be surer. On the molecules by which we chose the PAW files, r²SCAN's shifts differed on average from those of all-electron PySCF, whose whole core relaxes, by 0.25 eV for P (7%; 6 molecules; 0.10 eV in the final-state part alone), 0.09 eV for Cl (3%; 7 molecules; 0.03 eV in the final-state part alone), 0.03 eV for O (2%; 8 molecules; 0.05 eV in the final-state part alone) and 0.15 eV for Al (6%; 6 molecules; 0.09 eV in the final-state part alone). In tests on a few insulators and semiconductors, a line moved by 0.03 eV on average and 0.16 at most with the holes twice as far apart, at the same coverage (21 holes, in PBEsol); by 0.03 eV on average and 0.10 at most with a thicker slab (9 holes, in PBEsol); by 0.01 eV on average and 0.08 at most with a finer k-mesh (15 holes, in PBEsol); by 0.03 eV on average and 0.13 at most with a cutoff of 600 eV and exact projectors (9 holes, in r²SCAN). Between our thin slabs of one compound, the distance of the substrate's own lines from each other varies by up to about 0.4 eV (0.7 in SrTiO₃). No shift of a surface species from a free molecule was checked against measurements, and such a one also has the error of the face's vacuum level. The lines are for this coverage, and include the field of the species in the other cells. In three PBEsol tests outside metals, a quarter of the coverage moved a line by 0.14 to 0.37 eV, or 14 to 27% of the species' change to the vacuum level. A line also depends on its structure: bonds 0.02 Å shorter moved one molecule's Hf 4f by 0.22 eV.", "substrate": {"about": "Its own lines are of a hole on one atom near the clean slab's middle, which is only 5 Å under its outermost atoms, moved by their initial-state shifts to the mean of that element's atoms there.", "binding_energy_eV": {"Al 2p3/2": {"r²SCAN": 79.2, "HSE06": 79.16, "PBEsol": 78.93}, "O 1s": {"r²SCAN": 536.03, "HSE06": 535.99, "PBEsol": 536.04}}, "standard_deviation_of_those_atoms'_levels_in_r²SCAN_eV": {"Al": 0.38, "O": 0.44}, "electronic_permittivity_in_the_slab's_middle_in_r²SCAN": 2.8, "change_of_the_vacuum_level_from_the_clean_face's_in_r²SCAN_eV": 0.29}, "lines": [{"line": "P 2p3/2", "atom": "P1", "which_is": "P in Cl2P, bonded to 2 Cl, and to O of the surface", "atoms_like_it_with_itself": 1, "bond_lengths_ang": {"Cl": [2.13, 2.15], "surface O": [1.54]}, "height_over_the_clean_face's_outermost_heavy_atom_ang": 0.8, "binding_energy_eV": {"r²SCAN": 138.03, "HSE06": 138.21, "PBEsol": 137.81}, "shifts": [{"from": "free PCl3's P bonded to 3 Cl", "eV": {"r²SCAN": -1.83, "HSE06": -1.78, "PBEsol": -1.92}, "initial-state_part_in_r²SCAN_eV": -1.04, "final-state_part_in_r²SCAN_eV": -0.79}], "in_r²SCAN": {"bader_charge_without_and_with_the_hole_e": [1.8, 1.58], "species'_gain_of_bader_electrons_with_the_hole": 0.4, "correction_for_the_hole's_images_already_included_eV": 2.99}}, {"line": "Cl 2p3/2", "atom": "Cl2", "which_is": "Cl in Cl2P, bonded to P", "atoms_like_it_with_itself": 2, "bond_lengths_ang": {"P": [2.13]}, "height_over_the_clean_face's_outermost_heavy_atom_ang": 0.5, "binding_energy_eV": {"r²SCAN": 204.39, "HSE06": 204.38, "PBEsol": 204.32}, "shifts": [{"from": "free PCl3's Cl bonded to P", "eV": {"r²SCAN": -2.0, "HSE06": -2.02, "PBEsol": -2.06}, "initial-state_part_in_r²SCAN_eV": -1.07, "final-state_part_in_r²SCAN_eV": -0.93}], "in_r²SCAN": {"bader_charge_without_and_with_the_hole_e": [-0.56, 0.1], "species'_gain_of_bader_electrons_with_the_hole": 0.15, "range_of_the_like_atoms'_initial-state_shifts_from_this_one_eV": [0.0, 0.08], "correction_for_the_hole's_images_already_included_eV": 3.03}}, {"line": "Cl 2p3/2", "atom": "Cl3", "which_is": "Cl in HCl (which has no bond to the surface), bonded to H", "atoms_like_it_with_itself": 1, "bond_lengths_ang": {"H": [1.29]}, "height_over_the_clean_face's_outermost_heavy_atom_ang": 0.8, "binding_energy_eV": {"r²SCAN": 206.05, "HSE06": 206.07, "PBEsol": 205.93}, "shifts": [{"from": "free PCl3's Cl bonded to P", "eV": {"r²SCAN": -0.34, "HSE06": -0.32, "PBEsol": -0.46}, "initial-state_part_in_r²SCAN_eV": -0.37, "final-state_part_in_r²SCAN_eV": 0.03}], "in_r²SCAN": {"bader_charge_without_and_with_the_hole_e": [-0.39, 0.22], "species'_gain_of_bader_electrons_with_the_hole": 0.09, "correction_for_the_hole's_images_already_included_eV": 3.04}}, {"line": "O 1s", "atom": "O4", "which_is": "surface O bonded to Al, and to P of the species", "atoms_like_it_with_itself": 1, "bond_lengths_ang": {"Al": [1.8], "species P": [1.54]}, "height_over_the_clean_face's_outermost_heavy_atom_ang": 0.0, "binding_energy_eV": {"r²SCAN": 537.02, "HSE06": 536.96, "PBEsol": 537.01}, "shifts": [{"from": "the substrate's own line", "eV": {"r²SCAN": 0.99, "HSE06": 0.97, "PBEsol": 0.97}, "initial-state_part_in_r²SCAN_eV": 0.88, "final-state_part_in_r²SCAN_eV": 0.11}], "in_r²SCAN": {"bader_charge_without_and_with_the_hole_e": [-1.55, -0.9], "correction_for_the_hole's_images_already_included_eV": 2.96}}, {"line": "O 1s", "atom": "O5", "which_is": "surface O bonded to H and 2 Al", "atoms_like_it_with_itself": 1, "bond_lengths_ang": {"H": [1.0], "Al": [1.78, 1.79]}, "hydrogen_bonds": ["donated to O, 1.67 Å from the H"], "height_over_the_clean_face's_outermost_heavy_atom_ang": -2.5, "binding_energy_eV": {"r²SCAN": 537.85, "HSE06": 537.84, "PBEsol": 537.75}, "shifts": [{"from": "the substrate's own line", "eV": {"r²SCAN": 1.82, "HSE06": 1.84, "PBEsol": 1.71}, "initial-state_part_in_r²SCAN_eV": 1.28, "final-state_part_in_r²SCAN_eV": 0.54}], "in_r²SCAN": {"bader_charge_without_and_with_the_hole_e": [-1.58, -0.95], "correction_for_the_hole's_images_already_included_eV": 2.69}}, {"line": "O 1s", "atom": "O6", "which_is": "surface O bonded to 3 Al", "atoms_like_it_with_itself": 1, "bond_lengths_ang": {"Al": [1.79, 1.8, 1.92]}, "hydrogen_bonds": ["accepted from O, 1.67 Å from the H"], "height_over_the_clean_face's_outermost_heavy_atom_ang": -2.9, "binding_energy_eV": {"r²SCAN": 535.94, "HSE06": 535.9, "PBEsol": 536.01}, "shifts": [{"from": "the substrate's own line", "eV": {"r²SCAN": -0.09, "HSE06": -0.1, "PBEsol": -0.04}, "initial-state_part_in_r²SCAN_eV": -0.14, "final-state_part_in_r²SCAN_eV": 0.05}], "in_r²SCAN": {"bader_charge_without_and_with_the_hole_e": [-1.64, -0.94], "correction_for_the_hole's_images_already_included_eV": 2.69}}], "agreement_of_the_functionals": {"shifts_whose_sign_they_agree_on": 5, "shifts_whose_sign_they_disagree_on": 0, "other_shifts_within_0.1_eV_of_zero_in_one_or_more": 1, "their_mean_span": "0.09 eV, or 8% of the shifts' mean size"}, "clean_face's_top_atoms'_binding_energies_in_r²SCAN_eV": ["O bonded to H and 2 Al, 1.3 Å deep: 537.32", "O bonded to H and 2 Al, 2.4 Å deep: 537.54", "O bonded to H and Al, 0.0 Å deep: 536.31", "O bonded to H and Al, 0.5 Å deep: 537.19", "O bonded to H and 3 Al, 2.9 Å deep: 537.35", "O bonded to 3 Al, 2.8 Å deep: 535.97", "O bonded to 3 Al, 2.8 Å deep: 536.76", "O bonded to 2 Al, 2.5 Å deep: 535.84"], "structure": {"about": "In Å, with z along the outward normal. The atoms with lines are numbered, and the rest of the species and the slab's nearest atoms follow.", "cell_ang": [[10.363, 0.0, 0.0], [-0.074, 10.699, 0.0], [0.0, 0.0, 23.0]], "atoms": ["P1 0.00 0.00 0.00", "Cl2 0.83 1.93 -0.35", "Cl3 -3.96 2.48 -0.02", "O4 -1.30 0.04 -0.82", "O5 1.73 1.22 -3.36", "O6 -0.71 0.37 -3.72", "H -2.76 2.21 -0.43", "Cl 1.28 -1.17 -1.27", "H 0.81 0.84 -3.21", "Al 1.37 2.91 -3.82", "Al -1.55 1.85 -4.28", "Al 2.63 0.03 -4.34", "Al -0.49 -1.29 -4.39", "Al -2.08 -0.01 -2.44", "O -2.60 1.66 -2.74", "O -1.83 -1.70 -3.16", "O -0.33 3.01 -3.57", "O -2.37 4.26 -2.18", "O 1.41 -1.06 -4.84", "O 3.62 1.08 -5.33", "O -3.66 -0.91 -1.86", "O -1.51 -1.20 -5.90", "H 3.07 -3.13 -2.24", "Al -3.61 3.14 -2.98", "O 1.59 3.15 -5.55", "O 2.62 4.05 -3.24", "O -1.18 2.04 -6.16", "O 4.18 -0.60 -3.63", "H -4.35 -0.58 -1.28", "O -3.62 0.58 -4.91", "H -2.67 5.10 -1.76", "O 3.06 -3.20 -3.21"]}, "run_times": ["the ground state of a slab in VASP, in PBEsol and then r²SCAN and then HSE06, with its answer to a field (115 atoms): 786 s on 16 vCPUs (AMD EPYC).", "a core hole of a slab in VASP, in PBEsol and then r²SCAN and then HSE06, 6 runs (115 atoms): 372 to 600 s each on 16 vCPUs (AMD EPYC, Intel Xeon)."]}